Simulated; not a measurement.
{"formula": "MgMnI4", "space_group": "C2/m", "property": "effective masses", "method": {"name": "r²SCAN+U+rVV10 without spin–orbit coupling or phonons, as the bare bands' conductivity masses, averaged over each edge's carriers at 300 K", "program": "The DFT code and BoltzTraP2 26.3.1", "known_error": "We have no test on magnets, whose masses depend strongly on the functional and the U."}, "notes": ["The layers lie in the bc plane.", "A carrier's mass is the harmonic mean over directions.", "The distance to the next band is the least at one k-point, among the states within 0.1 eV of the edge.", "Spin–orbit coupling on its heavy atoms can change the masses markedly.", "The moments are held in their order, which a real crystal may have lost at 300 K. Another order, even of nearly the same energy, can halve or double a heavy mass.", "Values are capped at 50 mₑ. A heavier mass is only rough, and the interpolation's noise can make it far too light.", "These masses can depend strongly on the U, and with the same U two codes differed by a quarter in one of our tests. Real carriers in such a crystal may hop as small polarons, which are left out.", "The remaining notes are on the crystal's structure and ground state.", "In our tests on five chlorides and bromides, the gap in r²SCAN with a U was up to 1.5 eV too narrow.", "With spin–orbit coupling a gap in r²SCAN+U+rVV10 is usually too narrow, so it needn't be nearer the real one than the gap without.", "r²SCAN+U+rVV10 can choose the wrong magnetic order, or give one to a crystal that really has none."], "values": {"electron_mass_mₑ": 1.5, "electron_masses_by_direction_mₑ": {"along b": 0.49, "at 28° from the normal to the ab plane": "over 50", "at 9° from [10−1]": "over 50"}, "electron_mass_within_layers_mₑ": 0.99, "electron_density_of_states_mass_mₑ": 4.0, "effective_density_of_conduction_states_at_300_K_per_cm3": 2e+20, "distance_to_the_next_conduction_band_of_its_spin_eV": 0.39, "hole_mass_mₑ": 1.1, "hole_masses_by_direction_mₑ": {"along b": 0.4, "at 21° from [10−1]": 8.9, "at 22° from [101]": 26}, "hole_mass_within_layers_mₑ": 0.77, "hole_density_of_states_mass_mₑ": 2.5, "effective_density_of_valence_states_at_300_K_per_cm3": 9.9e+19, "distance_to_the_next_valence_band_of_its_spin_eV": 0.08}, "structure": {"cell": {"a": 15.491, "b": 4.149, "c": 7.186, "beta": 117.6}, "sites": [["Mg", "2a", 0, 0, 0], ["Mn", "2d", 0, 0.5, 0.5], ["I", "4i", 0.1215, 0, 0.455], ["I", "4i", 0.3784, 0, 0.0452]], "relaxed_in": "r²SCAN+U+rVV10 (U = 1.7 eV on Mn)", "starting_structure": "a calculated one from the Alexandria database"}, "ground_state": {"method": "r²SCAN+U+rVV10", "program": "dft", "energy_above_hull_meV_per_atom": 0, "magnetic_order": "antiferromagnetic"}, "notes_on_the_results": {"notes": ["Electrons: 0.49 mₑ along b, 88 at 28° from the normal to the ab plane and 230 at 9° from [10−1], with a harmonic mean of 1.47. Within the layers the mass runs from 0.49 mₑ along b to 150 along c, with a harmonic mean of 0.99, or 0.98 with the heavier counted as 50. Their density-of-states mass, with all bands and valleys, is 3.96 mₑ. At the edge's own wavevector, the next band of its spin lies 0.52 eV higher. Among the states within 0.1 eV of the edge, that vertical distance falls to about 0.39 eV.", "The magnetic cell is twice as large as the crystal's primitive cell. That folds the bands, so the next band can be the same one, brought from another wavevector."]}, "run_times": {"this_property": ["r²SCAN+U+rVV10 single point with band energies, 5 runs (12 atoms, 120 k-points, spin-polarised): from 22 s (bands at 251 k-points) to 88 s (bands at 320 k-points) on 16 vCPUs, summing to 4.6 min.", "BoltzTraP2, band interpolation and Boltzmann transport (12 atoms, 16 bands, 529 irreducible k-points): 11 s on 4 vCPUs (Intel Xeon).", "Together these used 75 vCPU-minutes."]}}